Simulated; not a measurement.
{"formula": "YPdBi", "space_group": "F-43m", "property": "point defect", "of": {"defect": "N on Bi's site"}, "method": {"name": "r²SCAN supercell at one k-point, searched from several starting structures in PBEsol, corrected for its size, and set against HSE06's band edges", "program": "VASP 6.6.1, with our DFT code for the band edges and the permittivity, and pydefect 0.10.1 for the correction", "known_error": "This sort of defect wasn't checked systematically, but donors' levels deeper than 0.1 eV were 0.4 eV from measured ones on average, and anion vacancies' 0.6 eV; formation energies were 0.5 eV off for Schottky and Frenkel pairs, nearly all in halides, and a like calculation of neutral oxygen vacancies was 0.8 eV off."}, "notes": ["Charges from +2 to −2 were calculated, in a supercell of 48 atoms whose images lie 11.6 Å apart. There, at one mean-value k-point, away from Γ, VASP relaxed 15 defect structures with PBEsol, and then, with r²SCAN, the best at each charge that the defect held. A relaxation stops, often at its first step in the second functional, once it is predicted to gain under 4 meV more in the first or 8 meV in the second, and that gain is counted. One that runs out of steps may have up to 50 meV left. The size correction (after Kumagai and Oba) uses a static permittivity of 19.9, from our DFT code's perturbation theory with r²SCAN. That functional gives this crystal a direct gap of only 0.18 eV, so the permittivity is a rough one, from a coarse k-mesh that avoids the points of high symmetry.", "N₂ is taken as no richer than at 1000 K and 1 bar, and all else is at 0 K.", "An electron that might trap itself beside it wasn't sought. Only the nearest neighbours are listed, so longer bonds may be left out.", "The remaining notes are on the crystal's structure and ground state.", "The ground state's two gaps alone don't show whether spin–orbit coupling has inverted the bands.", "Without spin–orbit coupling, the gap in r²SCAN of a compound of Pb, Bi or Po can be far wider than the real one, as it is in PbTe and Bi₂Te₃.", "With spin–orbit coupling a gap in r²SCAN is usually too narrow, unless the bands are inverted, so it needn't be nearer the real one than the gap without."], "caution": "Some of these results are doubtful; see the notes after them.", "structure": {"cell": {"a": 6.686}, "sites": [["Y", "4a", 0, 0, 0], ["Pd", "4c", 0.25, 0.25, 0.25], ["Bi", "4b", 0.5, 0.5, 0.5]], "relaxed_in": "r²SCAN", "starting_structure": "a calculated one from the Materials Project"}, "values": {"host_band_gap_eV": 0.3, "stable_charges": [0, -1], "further_charges_may_be_stable": true, "transition_levels": [{"charges": "0/-1", "above_valence_band_eV": null, "below_conduction_band_eV": null}], "formation_energy_with_fermi_level_at_valence_band_top_eV": {"0": null, "-1": 4.25}, "formation_energy_with_fermi_level_in_mid_gap_eV": 4.1, "growth_for_these_energies": {"favours_the_defect": "most", "chemical_potentials_from_elements_at_0_K_eV": {"N": -1.36, "Bi": -0.27}, "in_equilibrium_with": ["solid PdBi from the Materials Project", "solid YPd₃ from the Materials Project", "solid YN from the Materials Project"]}, "unpaired_electrons": {"-1": 1}}, "ground_state": {"method": "r²SCAN", "program": "our DFT code", "energy_above_hull_meV_per_atom": 0, "magnetic_order": "none"}, "notes_on_the_results": {"notes": ["Aligned by the mean electrostatic potential, HSE06's valence-band top lies 0.10 eV below r²SCAN's, and its conduction-band bottom 0.04 eV above r²SCAN's, whose gap is 0.17 eV with the supercell's settings. These values leave out spin–orbit coupling, which narrows the ground state's gap by 0.12 eV. Unless it is said below, a deep level stays put while those edges move, so its depth changes by that edge's shift.", "The level (0/−1) isn't given: a further hole may well be held like the one before it, but this method can't show how deeply. It isn't known whether the defect can turn positive.", "At a charge of −1, with one unpaired electron and 64% of the atoms' spin on four Y, one Pd and one N, it has 3 Y at 2.21 Å and 1 Pd at 2.97 Å, where Bi had 4 Pd at 2.90 Å and 6 Y at 3.34 Å (of which 3 Y are now 4.32 to 4.39 Å away and 3 Pd are now 3.14 to 4.39 Å away), and lies 1.5 Å off the site.", "These further numbers aren't settled. By r²SCAN's own states, at +2, +1, 0 and −1, (0/−1) lies 0.04 eV inside the valence band.", "These numbers aren't settled, and are only for information. With the Fermi level at the valence-band top, the formation energy came out at 4.24 eV or less at a charge of 0. A bound isn't a run's energy, but that of the next charge with a weakly bound carrier added.", "With the Fermi level at the valence-band top, the formation energy is 6.46 eV at a charge of +2 and 5.77 eV at +1. By these runs those charges are never stable, and in a larger cell the defect may not keep them."]}, "run_times": {"this_property": ["Our DFT code, r²SCAN single point (3 atoms, 5×5×5 k-mesh): 5 s on 4 vCPUs (AMD EPYC).", "Our DFT code, HSE06 single point with band energies, 4 runs (3 atoms, 6×6×6 k-mesh): from 14 s (bands at 1 k-point) to 19 s (bands at 2 k-points) on 16 vCPUs (AMD EPYC), summing to 68 s.", "Our DFT code, r²SCAN single point with band energies (3 atoms, 6×6×6 k-mesh, bands at 4 k-points): 6 s on 4 vCPUs (AMD EPYC).", "Our DFT code, r²SCAN DFPT permittivity and Born charges with their ground state (3 atoms, 5×5×5 k-mesh): 35 s on 4 vCPUs (AMD EPYC).", "Our DFT code, r²SCAN DFPT Γ-point phonons with their ground state (3 atoms, 5×5×5 k-mesh): 47 s on 4 vCPUs (AMD EPYC).", "pydefect, finite-size charge corrections, 16 runs: 2 s each on 4 vCPUs (Intel Xeon), summing to 32 s.", "Its runs, timed or not, include those on the perfect crystal, and any on an element, but not those behind its hull of competing phases."]}}